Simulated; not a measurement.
{"formula": "MnCo2", "space_group": "Cmmm", "property": "relaxed structure and formation energy", "method": {"name": "r²SCAN", "program": "dft", "known_error": "On magnetic metals in our tests, it missed measured formation enthalpies by 0.08 eV per atom and volumes by 2% on average. Its competing phases and elements may have used any of our builds. Put on one zero, their energies agreed within 0.13 meV per atom in nine of ten, but about one magnetic run in fifty ended in another state."}, "notes": ["A learned potential took the relaxation's first steps, and DFT finished it. No distortion of lower symmetry was looked for, except any that an order of spins or orbitals brings, so the crystal may be unstable against one.", "The hull is built from a list of measured and predicted phases of these elements, in the same method. Most of those were relaxed by a learned potential and then loosely by DFT, which in a few left the potential's cell as it was.", "In our tests the cohesive energies of 22 transition metals missed by 0.4 eV per atom on average, and a compound carries its elements' errors in proportion.", "The states at the Fermi level are averaged over about 0.1 eV.", "A label such as Co1 counts that element's sites, in the structure's order.", "The formation energy is relative to antiferromagnetic δ-Mn (lower in r²SCAN than its usual form) and ferromagnetic fcc Co (lower in r²SCAN than its usual form).", "Our list of phases has no other structure of this formula, so none was compared.", "r²SCAN puts the magnetic metals Cr, Fe and Co too low in energy beside many of their compounds, so one that has been made can seem unstable, most of all where that element is among its competing phases. In our tests, the formation energies of CoSb, Co₂P, Zr₂Co, HfCo₂, FeGe, FeSi and Cr₃Si lay about 0.1 to 0.2 eV per atom above measured ones, but those of Pt's alloys with Cr or Fe (CrPt₃, FePt, FePt₃ and Fe₃Pt) lay about as far below.", "r²SCAN can give a metal moments that are too large, or that the real one lacks, and can choose the wrong order.", "r²SCAN's large moments on Mn made several metals' volumes over 5% too large in our tests."], "caution": "Some of these results are doubtful; see the notes after them.", "values": {"formation_energy_eV_per_atom": -0.151, "energy_above_hull_meV_per_atom": 0, "cohesive_energy_eV_per_atom": 4.38, "band_gap_eV": 0.0, "states_at_fermi_level_per_eV_per_atom": 0.24, "unenhanced_sommerfeld_coefficient_mJ_per_K2_per_mol_of_atoms": 0.57, "density_g_per_cm3": 8.22, "volume_Å3_per_atom": 11.64, "magnetic_order": "ferromagnetic", "kind_of_order_is_decided_in_this_method": true, "net_moment_μB_per_formula_unit": 6.9, "dimensions_of_bonding": 3, "is_polar": false, "nearest_neighbours_Å": {"Co–Co": 2.41, "Mn–Co": 2.48}, "neighbours": {"Mn": "10 Co (8 at 2.48 to 2.52 and 2 at 2.88 Å) and 4 Mn (2 at 2.82 and 2 at 2.85 Å)", "Co1": "10 Co (4 at 2.41, 4 at 2.47 and 2 at 2.85 Å) and 4 Mn at 2.88 Å", "Co2": "10 Co (4 at 2.47, 4 at 2.80 and 2 at 2.85 Å) and 4 Mn at 2.50 Å", "Co3": "6 Co (2 at 2.41, 2 at 2.80 and 2 at 2.85 Å) and 6 Mn (4 at 2.48 and 2 at 2.52 Å)"}, "lowest_mixture_of_other_formulas": [{"formula": "Mn2Co", "space_group": "I4/mmm", "share_of_atoms": 0.5, "formation_energy_eV_per_atom": -0.227, "structure_is_from": "our own calculations"}, {"formula": "Co", "share_of_atoms": 0.5}], "energy_above_that_mixture_meV_per_atom": -37}, "structure": {"cell": {"a": 4.044, "b": 12.132, "c": 2.847}, "sites": [["Mn", "4i", 0, 0.331, 0], ["Co", "2a", 0, 0, 0], ["Co", "2c", 0.5, 0, 0.5], ["Co", "4j", 0, 0.16, 0.5]], "relaxed_in": "r²SCAN", "before_relaxation": {"source": "a calculated one from the Alexandria database", "space_group": "Cmmm", "cell": {"a": 3.522, "b": 10.706, "c": 3.458}, "sites": [["Mn", "4i", 0, 0.3391, 0], ["Co", "2a", 0, 0, 0], ["Co", "2c", 0.5, 0, 0.5], ["Co", "4j", 0, 0.1648, 0.5]]}}, "notes_on_the_results": {"notes": ["The crystal's relaxation moved far from the starting structure.", "The relaxed crystal is itself among the listed phases, one from our own calculations.", "Its electrons could fill whole bands, but these overlap the next by at least 1.98 eV."]}, "run_times": {"relaxation_and_ground_state": ["The learned potential PET-OMat, first guess at the structure, which DFT may not use (6 atoms): 10 s on 4 vCPUs (AMD EPYC).", "r²SCAN single point, 35 runs (spin-polarised): from 15 s (6 atoms, 160 k-points) to 45 s (6 atoms, 432 k-points, light settings) on 4 vCPUs (Intel Xeon), summing to 15 min.", "r²SCAN single point, 5 runs (12 atoms, spin-polarised): from 12 s to 32 s (both of those: 240 k-points, light settings) on 16 vCPUs (Intel Xeon), summing to 1.9 min.", "r²SCAN relaxation, 6 runs (spin-polarised): from 11 s (6 atoms, 486 k-points, 4 steps) to 43 s (6 atoms, 648 k-points, 14 steps) on 16 vCPUs, summing to 2.5 min.", "r²SCAN single point with band energies (6 atoms, 1,188 k-points, bands at 472 k-points, spin-polarised): 18 s on 16 vCPUs (Intel Xeon).", "Together these used 2.3 vCPU-hours."]}}